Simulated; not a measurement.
{"formula": "VOF2", "space_group": "P1", "property": "electric field gradients and quadrupole couplings", "method": {"name": "r²SCAN+U (U = 1 eV on V)", "program": "dft", "known_error": "In our tests on 74 crystals, none a known magnet or with a U, 83 quadrupole couplings lay typically 10% from the measured ones, but small ones can be far off, and in four salts with nearly degenerate d orbitals Fe's Mössbauer splittings were mostly 1.6 to 3 times too large."}, "notes": ["The gradients are for atoms at rest. Vzz is the tensor's principal value of largest size. A coupling is the size of eQVzz/h, for the isotope's tabulated quadrupole moment Q (Stone, IAEA, INDC(NDS)-0833, 2021). A site's number counts its element's sites in the structure's order.", "The gradients are those of the magnetic state, whose order, uneven filling of the orbitals or slight distortion can give a site a gradient or an asymmetry that the structure's symmetry forbids. Where it makes a site's atoms differ, the largest is given. An NQR line leaves out the hyperfine field of that order, which would split it.", "The remaining notes are on the crystal's structure and ground state.", "In our tests on five chlorides and bromides, the gap in r²SCAN with a U was up to 1.5 eV too narrow. We have tested no fluoride, whose gap may be several eV too narrow.", "r²SCAN+U can choose the wrong magnetic order, or give one to a crystal that really has none."], "caution": "Some of these results are doubtful; see the notes after them.", "values": {"sites": {"V1": {"Vzz_1e21_V_per_m2": 2.46, "asymmetry": 0.99, "isotope": "51V", "quadrupole_coupling_size_MHz": 3.1, "highest_NQR_line_MHz": 0.594}, "V2": {"Vzz_1e21_V_per_m2": 1.42, "asymmetry": 0.98, "isotope": "51V", "quadrupole_coupling_size_MHz": 1.78, "highest_NQR_line_MHz": 0.342}, "V3": {"Vzz_1e21_V_per_m2": 7.4, "asymmetry": 0.99, "isotope": "51V", "quadrupole_coupling_size_MHz": 9.31, "highest_NQR_line_MHz": 1.78}, "V4": {"Vzz_1e21_V_per_m2": -1.38, "asymmetry": 0.9, "Vzz_axis": "at 67° to its shortest bond (to O)", "isotope": "51V", "quadrupole_coupling_size_MHz": 1.74, "highest_NQR_line_MHz": 0.341}, "V5": {"Vzz_1e21_V_per_m2": -1.89, "asymmetry": 0.81, "Vzz_axis": "at 87° to its shortest bond (to O)", "isotope": "51V", "quadrupole_coupling_size_MHz": 2.38, "highest_NQR_line_MHz": 0.473}, "V6": {"Vzz_1e21_V_per_m2": -12.2, "asymmetry": 0.03, "Vzz_axis": "towards a neighbouring O", "isotope": "51V", "quadrupole_coupling_size_MHz": 15.3, "highest_NQR_line_MHz": 3.29}, "O1": {"Vzz_1e21_V_per_m2": -4.13, "asymmetry": 0.46, "isotope": "17O", "quadrupole_coupling_size_MHz": 2.56, "highest_NQR_line_MHz": 0.739}, "O2": {"Vzz_1e21_V_per_m2": -4.4, "asymmetry": 0.42, "isotope": "17O", "quadrupole_coupling_size_MHz": 2.72, "highest_NQR_line_MHz": 0.791}, "O3": {"Vzz_1e21_V_per_m2": -0.69, "asymmetry": 0.36, "isotope": "17O", "quadrupole_coupling_size_MHz": 0.427, "highest_NQR_line_MHz": 0.125}, "O4": {"Vzz_1e21_V_per_m2": -1.4, "asymmetry": 0.81, "isotope": "17O", "quadrupole_coupling_size_MHz": 0.867, "highest_NQR_line_MHz": 0.236}, "O5": {"Vzz_1e21_V_per_m2": 1.24, "asymmetry": 0.41, "isotope": "17O", "quadrupole_coupling_size_MHz": 0.765, "highest_NQR_line_MHz": 0.222}, "O6": {"Vzz_1e21_V_per_m2": -1.13, "asymmetry": 0.19, "isotope": "17O", "quadrupole_coupling_size_MHz": 0.697, "highest_NQR_line_MHz": 0.208}, "F1": {"Vzz_1e21_V_per_m2": 13.9, "asymmetry": 0.09}, "F2": {"Vzz_1e21_V_per_m2": 11.2, "asymmetry": 0.34}, "F3": {"Vzz_1e21_V_per_m2": 11.8, "asymmetry": 0.11}, "F4": {"Vzz_1e21_V_per_m2": 11.1, "asymmetry": 0.09}, "F5": {"Vzz_1e21_V_per_m2": 12.2, "asymmetry": 0.19}, "F6": {"Vzz_1e21_V_per_m2": 10.9, "asymmetry": 0.19}, "F7": {"Vzz_1e21_V_per_m2": 11.6, "asymmetry": 0.26}, "F8": {"Vzz_1e21_V_per_m2": 11.1, "asymmetry": 0.14}, "F9": {"Vzz_1e21_V_per_m2": 10.6, "asymmetry": 0.33}, "F10": {"Vzz_1e21_V_per_m2": 11.9, "asymmetry": 0.3}, "F11": {"Vzz_1e21_V_per_m2": 12.0, "asymmetry": 0.22}, "F12": {"Vzz_1e21_V_per_m2": 10.6, "asymmetry": 0.35}}}, "structure": {"cell": {"a": 5.116, "b": 5.136, "c": 13.096, "alpha": 90.02, "beta": 89.56, "gamma": 60.37}, "sites": [["V", "1a", 0, 0, 0], ["V", "1a", 0.0131, 0.9737, 0.5094], ["V", "1a", 0.3789, 0.2572, 0.3376], ["V", "1a", 0.4001, 0.3193, 0.8338], ["V", "1a", 0.6898, 0.6254, 0.1654], ["V", "1a", 0.7045, 0.6499, 0.6717], ["O", "1a", 0.283, 0.0785, 0.4193], ["O", "1a", 0.592, 0.9988, 0.2552], ["O", "1a", 0.602, 0.3979, 0.7552], ["O", "1a", 0.7159, 0.0682, 0.9249], ["O", "1a", 0.782, 0.3332, 0.0911], ["O", "1a", 0.8016, 0.9065, 0.5878], ["F", "1a", 0.0181, 0.411, 0.2618], ["F", "1a", 0.0208, 0.5832, 0.7629], ["F", "1a", 0.1122, 0.6591, 0.4164], ["F", "1a", 0.1281, 0.2372, 0.9233], ["F", "1a", 0.3033, 0.6461, 0.9278], ["F", "1a", 0.3565, 0.9147, 0.0889], ["F", "1a", 0.3838, 0.7185, 0.582], ["F", "1a", 0.4299, 0.5763, 0.2574], ["F", "1a", 0.43, 0.9828, 0.7556], ["F", "1a", 0.6921, 0.2496, 0.4184], ["F", "1a", 0.9575, 0.7372, 0.0941], ["F", "1a", 0.9737, 0.3196, 0.5882]], "relaxed_in": "r²SCAN+U (U = 1 eV on V)", "starting_structure": "a calculated one from the Materials Project"}, "ground_state": {"method": "r²SCAN+U", "program": "dft", "energy_above_hull_meV_per_atom": 26, "magnetic_order": "ferromagnetic", "kind_of_order_is_decided_in_this_method": false}, "notes_on_the_results": {"notes": ["By Löwdin's projections, V1's d orbitals hold 3.08 electrons, and dxy + dx²−y² − (dxz + dyz)/2 − dz² is +0.35, with z along the axis of Vzz; V3's d orbitals hold 3.10 electrons, and dxy + dx²−y² − (dxz + dyz)/2 − dz² is +0.28, with z along the axis of Vzz; V6's d orbitals hold 3.08 electrons, and dxy + dx²−y² − (dxz + dyz)/2 − dz² is −0.75, with z along the axis of Vzz. These counts move charge from anions to cations, so they compare only between sites with like neighbours, and to about 0.03 electron. A positive imbalance makes Vzz more positive, but uneven p orbitals, which aren't counted, often outweigh it.", "Where the asymmetry is near 1, Vzz's sign and axis say little.", "The remaining notes are on the crystal's structure and ground state.", "The crystal lies 26 meV per atom above another structure of this formula, one from our own calculations in space group Cc.", "The magnetic order is undecided, since the lowest states are too close to rank with confidence.", "The electrons with a U may settle in several states, and this is the lowest that a search found in this cell."]}, "run_times": {"this_property": ["r²SCAN+U single point with electric field gradients (24 atoms, 140 k-points, spin-polarised): 1.9 min on 16 vCPUs (AMD EPYC).", "r²SCAN+U single point (24 atoms, 140 k-points, spin-polarised): 1.9 min on 16 vCPUs (AMD EPYC).", "Together these used 61 vCPU-minutes."]}}